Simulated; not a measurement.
{"formula": "YFe2Al2C", "space_group": "P4/mmm", "property": "Bader charges", "method": {"name": "r²SCAN, with Bader's analysis of the density", "program": "our DFT code", "known_error": "In our tests on over 100 crystals, our DFT code's and VASP's mean charges of an element differed by 0.01 e in the median, and by about 0.3 e at most, in perchlorates, where our DFT code's match a calculation with all the electrons."}, "notes": ["A Bader charge is not an oxidation state: in a salt it's usually smaller, and in an alloy it also counts how the atoms share the space.", "Our own script averages the atoms' charges, and gives any maximum of the density on a bond between two like atoms of a non-metal or metalloid to those atoms.", "Electrons between the atoms, as in an electride, count as an atom's unless the density has a maximum there.", "The remaining notes are on the crystal's structure and ground state.", "r²SCAN puts the magnetic metals Cr, Fe and Co too low in energy beside many of their compounds, so one that has been made can seem unstable, most of all where that element is among its competing phases.", "r²SCAN can give a metal moments that are too large, or that the real one lacks, and can choose the wrong order."], "caution": "The crystal's structure or ground state is in some doubt; see the notes after the results.", "values": {"mean_charges_e": {"Y": 1.55, "Fe": -0.71, "Al": 0.6, "C": -1.34}, "mean_basin_volumes_Å3": {"Y": 15.4, "Fe": 15.8, "Al": 13.3, "C": 11.4}}, "structure": {"cell": {"a": 3.924, "c": 5.519}, "sites": [["Y", "1a", 0, 0, 0], ["Fe", "2e", 0, 0.5, 0.5], ["Al", "2h", 0.5, 0.5, 0.2316], ["C", "1b", 0, 0, 0.5]], "relaxed_in": "r²SCAN", "starting_structure": "a calculated one from the Alexandria database"}, "ground_state": {"method": "r²SCAN", "program": "our DFT code", "energy_above_hull_meV_per_atom": 141, "magnetic_order": "antiferromagnetic"}, "notes_on_the_results": {"notes": ["The remaining notes are on the crystal's structure and ground state.", "In its magnetic order, a distortion strains the crystal by up to 0.4%, which is averaged out in the structure that is given."]}, "run_times": {"this_property": ["Our DFT code, r²SCAN single point with Bader charges (12 atoms, 600 k-points, spin-polarised): 26 s on 16 vCPUs (AMD EPYC)."]}}